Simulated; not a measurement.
{"material": "amorphous La₃₁Zr₃₁Y₂₀Ta₁₈ oxide", "family": "amorphous high-κ oxides", "design": {"base": "Zr", "second": "La", "second_percent": 31, "third": "Y", "third_percent": 20, "fourth": "Ta", "fourth_percent": 18, "nitrogen": 0}, "nominal_atomic_percent": {"La": 10.93, "O": 64.73, "Ta": 6.35, "Y": 7.05, "Zr": 10.93}, "method": "One cell of this glass, which learned potentials quenched from the melt and DFT then relaxed. One cell's values scatter about the glass's. Springs kept the hot anions from pairing. So fast a quench leaves more disorder than a real glass has, and the composition may really crystallise or unmix. VASP then calculated the cells in r²SCAN+rVV10 at one k-point, without spin. A cell counts as relaxed if no force is over 0.15 eV/Å. A learned potential proposes how the ions follow a strain or a field, and directions in which it slides are pinned. That can leave one cell's modulus a fifth too high. The moduli are Voigt's averages, an upper bound. Neighbours are counted within 1.32 times the cation's usual distance to its three nearest anions, and their means are over the cations. The mean bond length averages each kind of bond's median. The formation energy is from the elements' crystals and molecules, whose runs had their own cutoff and k-meshes, with no correction. The electrons' responses are plain r²SCAN's. The spectrum is of independent electrons on a finer mesh, with the empty bands raised by HSE06's shift. Tauc's line is fitted where α is 30,000 to 200,000 per cm, and no gap is given where it ends well below the cells' lowest transitions. The index is at 633 nm, from ε∞ in a finite field, with that spectrum's dispersion.", "check_against_measurements": {"summary": "Against measurements on dense films and bulk glasses of oxides and oxynitrides, this method's mean error, and its root-mean-square error in a change, were: density 1% low and 5% (45 cases); Young's modulus 18% low and 21% (29 cases); index 1% high and 3% (34 cases); dielectric constant κ 3% low and 37% (76 cases); Tauc gap 13% low and 23% (31 cases, and 1 with no value). Over amorphous materials of all sorts, they were 1% high and 2% for 50 bond lengths, and 1% high and 13% for 53 coordination numbers. No formation energy or thermal conductivity was compared.", "properties": {"density": {"bar": "met", "least_change_taken_as_resolved": "12%"}, "Young's modulus": {"bar": "missed, with an error in a change of 21% (23% among films), against a bar of 11% and 64% for predicting no change", "least_change_taken_as_resolved": "26%"}, "refractive index": {"bar": "missed, with an error in a change of 4.1% among films, against a bar of 3.5% and 19% for predicting no change", "least_change_taken_as_resolved": "7%"}, "dielectric constant κ": {"bar": "missed, with an error in a change of 37% (45% among films), against a bar of 15% and 90% for predicting no change", "least_change_taken_as_resolved": "57%"}, "Tauc gap": {"bar": "missed, with an error in a change of 23%, against a bar of 9% and 39% for predicting no change", "least_change_taken_as_resolved": "26%"}, "mean bond length": {"bar": "missed, with an error in a change of 2.7% among films, against a bar of 2% and 22% for predicting no change", "least_change_taken_as_resolved": "4%"}, "mean coordination number": {"bar": "missed, with an error in a change of 13% (15% among films), against a bar of 10% and 69% for predicting no change", "least_change_taken_as_resolved": "17%"}}}, "known_limit": "In the comparison with measurements, five of nine films with much La or Zr had a calculated κ of 1.6 to 1.8 times the measured one, though two of LaLuO₃ had a third too little. So a rise in κ that comes from adding either may not be real.", "atoms_in_the_cell": {"La": 11, "O": 62, "Ta": 6, "Y": 7, "Zr": 10}, "density_g_per_cm3": 6.284, "youngs_modulus_gpa": 118.983, "mean_coordination": 6.471, "mean_bond_length_angstrom": 2.258, "formation_energy_ev_per_atom": -3.641, "bulk_modulus_gpa": 102.617, "shear_modulus_gpa": 45.526, "failures": [], "structure_from_the_learned_potential": {"cubic_cell_side_angstrom": 11.127, "positions_angstrom": {"La": [[0.059, 5.722, 7.656], [8.525, 8.998, 2.24], [2.292, 0.112, 8.24], [8.083, 6.75, 9.257], [7.781, 3.051, 10.137], [7.143, 10.408, 8.9], [10.075, 1.689, 7.746], [3.512, 0.153, 4.7], [4.997, 3.437, 3.493], [1.379, 3.294, 10.407], [9.613, 2.941, 3.069]], "O": [[3.367, 2.069, 9.242], [7.229, 2.543, 3.464], [9.25, 9.361, 4.616], [8.642, 1.821, 1.079], [0.296, 2.279, 1.2], [8.757, 0.733, 9.59], [8.317, 6.913, 4.088], [4.021, 5.483, 10.93], [0.471, 3.326, 6.921], [4.46, 9.387, 4.206], [6.947, 10.494, 1.17], [0.46, 0.205, 9.739], [6.149, 5.368, 2.571], [2.651, 10.818, 2.27], [0.159, 10.773, 6.722], [2.434, 9.313, 9.745], [2.779, 9.759, 6.522], [2.305, 7.182, 5.748], [6.182, 8.256, 10.101], [6.538, 4.958, 5.152], [2.86, 2.004, 0.799], [2.033, 5.004, 8.709], [3.31, 4.317, 5.225], [8.66, 8.773, 8.087], [3.28, 5.079, 2.581], [6.019, 2.337, 0.793], [6.321, 7.982, 2.531], [10.371, 2.705, 9.916], [9.949, 5.062, 2.319], [5.337, 1.581, 5.406], [1.027, 9.681, 4.334], [7.426, 10.637, 6.486], [5.298, 0.682, 2.797], [9.385, 4.515, 5.123], [4.126, 7.452, 8.418], [10.532, 7.31, 5.781], [8.14, 6.364, 6.902], [10.534, 7.625, 2.56], [1.054, 5.177, 0.624], [1.019, 7.748, 0.489], [9.31, 1.634, 5.463], [4.754, 10.082, 8.395], [0.531, 1.946, 3.986], [10.349, 6.569, 9.853], [6.911, 5.135, 10.402], [4.553, 10.613, 10.981], [0.036, 0.051, 2.205], [6.472, 7.974, 5.58], [8.466, 7.072, 0.679], [5.996, 1.6, 9.256], [0.909, 5.08, 4.484], [4.027, 8.006, 0.639], [9.924, 9.81, 0.261], [2.208, 7.323, 2.921], [4.523, 6.614, 4.533], [8.901, 4.276, 8.106], [7.259, 2.717, 6.752], [2.791, 1.74, 6.458], [5.152, 4.473, 7.932], [2.87, 2.21, 3.525], [8.202, 0.239, 3.397], [0.71, 7.974, 7.991]], "Ta": [[7.009, 1.06, 2.032], [6.404, 6.615, 4.012], [4.282, 8.918, 9.818], [7.995, 4.508, 6.372], [1.67, 1.38, 2.236], [2.687, 5.955, 4.265]], "Y": [[1.094, 9.179, 2.245], [4.857, 9.674, 2.047], [10.478, 11.122, 4.527], [4.327, 8.242, 6.124], [4.933, 2.447, 7.426], [0.222, 8.879, 9.859], [6.076, 6.539, 0.705]], "Zr": [[4.561, 1.46, 10.778], [0.955, 8.827, 6.182], [10.247, 6.232, 4.057], [3.9, 5.535, 8.93], [1.689, 3.064, 5.379], [10.436, 6.406, 0.801], [2.617, 6.362, 1.088], [10.189, 0.711, 0.031], [7.34, 1.096, 5.27], [8.385, 8.399, 6.093]]}}, "structure_relaxed_by_dft": {"cubic_cell_side_angstrom": 11.074, "positions_angstrom": {"La": [[0.09, 5.687, 7.607], [8.474, 8.943, 2.223], [2.284, 0.125, 8.197], [8.049, 6.696, 9.216], [7.731, 3.05, 10.06], [7.106, 10.328, 8.978], [9.99, 1.635, 7.684], [3.459, 0.129, 4.65], [4.985, 3.429, 3.47], [1.348, 3.271, 10.285], [9.568, 2.933, 3.071]], "O": [[3.389, 2.12, 9.178], [7.213, 2.49, 3.456], [9.279, 9.295, 4.622], [8.597, 1.834, 1.087], [0.278, 2.295, 1.185], [8.715, 0.727, 9.562], [8.271, 6.909, 4.063], [4.006, 5.414, 10.895], [0.485, 3.262, 6.956], [4.447, 9.337, 4.172], [6.919, 10.456, 1.094], [0.469, 0.299, 9.685], [6.118, 5.358, 2.568], [2.634, 10.785, 2.209], [0.139, 10.726, 6.699], [2.387, 9.267, 9.684], [2.745, 9.733, 6.484], [2.27, 7.172, 5.736], [6.15, 8.215, 10.06], [6.475, 4.936, 5.116], [2.838, 2.032, 0.772], [2.11, 4.971, 8.634], [3.308, 4.301, 5.235], [8.713, 8.741, 8.128], [3.277, 5.058, 2.588], [5.984, 2.365, 0.794], [6.271, 7.964, 2.516], [10.261, 2.731, 9.885], [9.898, 5.036, 2.33], [5.329, 1.527, 5.37], [1.083, 9.677, 4.292], [7.469, 10.553, 6.506], [5.234, 0.692, 2.728], [9.3, 4.521, 5.161], [4.109, 7.348, 8.411], [10.471, 7.259, 5.788], [8.032, 6.381, 6.865], [10.484, 7.595, 2.547], [1.045, 5.119, 0.607], [1.0, 7.695, 0.46], [9.281, 1.63, 5.383], [4.74, 9.969, 8.299], [0.547, 1.934, 3.958], [10.315, 6.516, 9.791], [6.786, 5.114, 10.314], [4.523, 10.56, 10.872], [0.013, 0.072, 2.18], [6.438, 7.986, 5.561], [8.418, 7.005, 0.671], [5.981, 1.556, 9.218], [0.893, 5.046, 4.522], [3.981, 7.963, 0.61], [9.883, 9.771, 0.262], [2.166, 7.275, 2.909], [4.489, 6.61, 4.558], [8.798, 4.315, 8.125], [7.27, 2.644, 6.724], [2.798, 1.72, 6.42], [5.303, 4.429, 7.83], [2.864, 2.237, 3.5], [8.117, 0.161, 3.38], [0.732, 7.933, 7.94]], "Ta": [[6.972, 1.056, 2.006], [6.36, 6.623, 4.011], [4.229, 8.843, 9.762], [7.883, 4.504, 6.39], [1.663, 1.407, 2.208], [2.675, 5.944, 4.273]], "Y": [[1.089, 9.139, 2.192], [4.822, 9.638, 2.008], [10.446, 11.07, 4.473], [4.31, 8.235, 6.166], [4.937, 2.398, 7.378], [0.158, 8.821, 9.771], [6.031, 6.498, 0.703]], "Zr": [[4.538, 1.471, 10.739], [0.919, 8.795, 6.137], [10.18, 6.21, 4.055], [3.995, 5.419, 8.892], [1.691, 3.058, 5.367], [10.392, 6.366, 0.795], [2.597, 6.297, 1.074], [10.147, 0.74, 0.045], [7.318, 1.041, 5.247], [8.347, 8.416, 6.12]]}}, "run_times": ["melt and quench on the learned potential PET-MAD-S 1.6 (with VASP's single points, to correct its pressure), 6 runs (96 to 100 atoms): 5,283 to 7,937 s each on 4 vCPUs (AMD EPYC, Intel Xeon).", "r²SCAN+rVV10 relaxation in VASP, 6 runs (96 to 100 atoms): 491 to 1,567 s each on 16 vCPUs (AMD EPYC, Intel Xeon).", "r²SCAN response to a field in VASP, 4 runs (99 to 100 atoms): 3,321 to 5,144 s each on 16 vCPUs (AMD EPYC, Intel Xeon).", "r²SCAN+rVV10 force constants in VASP, 4 runs (99 to 100 atoms): 675 to 1,147 s each on 16 vCPUs (AMD EPYC).", "r²SCAN+rVV10 elastic constants in VASP, 5 runs (96 to 100 atoms): 981 to 1,825 s each on 16 vCPUs (AMD EPYC, Intel Xeon).", "HSE06 levels in VASP, 4 runs (99 to 100 atoms): 418 to 661 s each on 16 vCPUs (AMD EPYC).", "r²SCAN optical spectrum in VASP, 4 runs (99 to 100 atoms): 1,320 to 1,653 s each on 16 vCPUs (AMD EPYC, Intel Xeon).", "r²SCAN response to a field in VASP (again, by damped steps, as the Born charges had missed their sum rule) (99 atoms): 3,308 s on 16 vCPUs (AMD EPYC).", "r²SCAN+rVV10 elastic constants in VASP, with no result: 2,254 s on 16 vCPUs (Intel Xeon)."]}